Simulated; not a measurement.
{"formula": "Sr2NiMoO6", "space_group": "I4/m", "property": "surface energy and band edges", "of": {"face": "(1 0 0)", "termination": "O, with O at 0.40 Å beneath it as cut"}, "method": {"name": "r²SCAN+U (U = 2.4 eV on Ni and 2.7 eV on Mo) on a slab, with HSE06 for the band edges that are marked so", "program": "dft", "known_error": "Magnets with a gap are untested, and on ten faces of other crystals ionisation energies were on average 0.8 eV too low in r²SCAN and 0.4 eV off in HSE06, and up to 1.7 and 1.1 too low. No slab in those tests had a U."}, "notes": ["The slab was started in the crystal's magnetic order, and no other was tried at the face.", "The band edges are the crystal's own, and leave out the face's states in the gap.", "The moments are sizes, for each element's outermost atoms, however deep those lie. Each is within a sphere whose radius is about 0.4 of its atom's shortest bond, so a change in that bond at the face changes the value by that alone.", "The cut isn't flat, but goes round some atoms.", "The cut breaks 27.3 Sr–O (2.60 to 3.00 Å) and 9.1 Ni–O (2.05 Å) bonds per nm², for the two new faces together.", "With a U, the d or f electrons at a face may have several states, and no other was sought.", "The slab is bare and stoichiometric. A learned potential (PET-OMat) chose its cut and starting positions, from which r²SCAN+U relaxed it, with its middle held. A reconstruction may have been missed.", "The remaining notes are on the crystal's structure and ground state.", "In our tests on oxides of divalent Mn or Ni, the gap in r²SCAN with a U was mostly too narrow, by up to 1.8 eV.", "r²SCAN+U can choose the wrong magnetic order, or give one to a crystal that really has none."], "caution": "Some of these results are doubtful; see the notes after them.", "structure": {"cell": {"a": 5.541, "c": 7.947}, "sites": [["Sr", "4d", 0, 0.5, 0.25], ["Ni", "2a", 0, 0, 0], ["Mo", "2b", 0, 0, 0.5], ["O", "4e", 0, 0, 0.2589], ["O", "8h", 0.2229, 0.2948, 0]], "relaxed_in": "r²SCAN+U (U = 2.4 eV on Ni and 2.7 eV on Mo)", "starting_structure": "a measured one from the Crystallography Open Database", "slab": {"atoms": 120, "thickness_A": 16.6, "surface_cell": {"a": 9.69, "b": 9.69, "gamma": 110.2}}}, "values": {"surface_energy_J_per_m2": 1.12, "ionisation_energy_eV": 6.32, "electron_affinity_eV": 3.74, "ionisation_energy_hse06_eV": 6.96, "electron_affinity_hse06_eV": 3.51, "gap_at_face_eV": 2.1, "filled_surface_states_above_valence_top_eV": 0.48, "tensile_surface_stress_averaged_over_directions_N_per_m": 0.4, "outer_atoms_move_out_from_slab_middle_A": {"O": -0.17}, "moment_within_spheres_of_topmost_atoms_μB": {"Ni": 1.59}, "their_moment_within_spheres_in_the_crystal_μB": {"Ni": 1.7}}, "ground_state": {"method": "r²SCAN+U", "program": "dft", "energy_above_hull_meV_per_atom": 0, "magnetic_order": "antiferromagnetic"}, "notes_on_the_results": {"notes": ["The surface stress isn't converged with thickness: a thinner slab gives 0.0 N/m."]}, "run_times": {"this_property": ["The learned potential PET-OMat, first guess at the structure, which DFT may not use (20 atoms): 11 s on 4 vCPUs (AMD EPYC).", "The learned potential PET-OMat, screening and relaxations of candidate slabs, 4 runs: from 79 s (at most 96 atoms, 1 face) to 5.3 min (at most 96 atoms, 11 faces) on 16 vCPUs, summing to 13 min.", "r²SCAN+U relaxation in a fixed cell, 2 runs (80 atoms, spin-polarised, cell with vacuum, 6 steps): 6 s (6 k-points) and 6 s (4 k-points) on one H100 GPU.", "r²SCAN+U relaxation in a fixed cell, 4 runs (spin-polarised, cell with vacuum): from 85 s (60 atoms, 6 k-points, 5 steps) to 3.9 min (120 atoms, 4 k-points, 7 steps) on 16 vCPUs (AMD EPYC), summing to 11 min.", "r²SCAN+U single point (80 atoms, 9 k-points, spin-polarised, cell with vacuum): 5 s on one H100 GPU.", "r²SCAN+U single point, 3 runs (spin-polarised): from 23 s (20 atoms, 56 k-points) to 1.7 min (20 atoms, 81 k-points) on 4 vCPUs, summing to 3.4 min.", "r²SCAN+U single point, 9 runs (spin-polarised, cell with vacuum): from 29 s (60 atoms, 6 k-points) to 3.0 min (100 atoms, 8 k-points) on 16 vCPUs, summing to 16 min.", "r²SCAN+U single point with band energies, 4 runs (spin-polarised): from 10 s (20 atoms, 32 k-points, bands at 1 k-point) to 7.8 min (120 atoms, 12 k-points, bands at 22 k-points, cell with vacuum) on 16 vCPUs (AMD EPYC), summing to 20 min.", "HSE06 single point with band energies (20 atoms, 32 k-points, bands at 1 k-point, spin-polarised): 48 s on 16 vCPUs (AMD EPYC).", "HSE06 single point, 2 runs (80 atoms, spin-polarised, cell with vacuum): 93 min (6 k-points) and 95 min (4 k-points) on 32 vCPUs (AMD EPYC).", "HSE06 single point (60 atoms, 6 k-points, spin-polarised, cell with vacuum): 1.9 h on 16 vCPUs (AMD EPYC).", "Together these used 147 vCPU-hours and 18 s of an H100.", "These runs were for 3 cuts of its faces together."]}}